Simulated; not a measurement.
{"formula": "InAl3As4", "space_group": "P-43m", "property": "a dopant's or impurity's charge states, levels and formation energy", "of": {"defect": "Pt on In's site"}, "series": ["Guests on In's site in InAl3As4 (P-43m)", "Pt on In's site in different crystals"], "results": {"r²SCAN": {"method": {"name": "r²SCAN supercell at one k-point, searched from several starting structures in PBEsol, corrected for its size, and set against HSE06's band edges, with the energies of the states that are stable or nearly so from a larger supercell of 96 atoms", "program": "VASP 6.6.1 for the supercells and the alignment of the band edges, and our DFT code for the host's permittivities, gap in HSE06 and competing phases, with our own scripts for the search, the relaxations and the size correction", "known_error": "As it's run here, against 33 measured levels of 4d and 5d metals on a site (21 in Si or Ge), this method was 0.18 eV off on average, or 14% of the gap (35% at worst), and mostly too high, where guessing mid-gap is 26% off. Any that it didn't find in the gap (5) count as at its edge. That passed our mark. The tests of the method as it's run here weren't blind: the calculation, and our rules for which values count, were refined after results on those cases had been seen, though nothing was fitted to them. Formation energies were checked only for 8 interstitial 3d metals in Si, and were 0.43 eV (16%) from measured ones on average, and mostly too low.", "formation_energies": "They are VASP's, all shifted by under 0.01 eV, which is our DFT code's difference from it on single points at a charge of 0, each with its own elements. That is because VASP's PAW files here are lighter."}, "values": {"host_band_gap_in_HSE06_eV": 2.15, "stable_charges": [2, 1, 0, -1, -2, -3], "transition_levels": [{"charges": "+2/+1", "above_valence_band_eV": 0.1, "below_conduction_band_eV": 2.05}, {"charges": "+1/0", "above_valence_band_eV": 0.55, "below_conduction_band_eV": 1.61}, {"charges": "0/-1", "above_valence_band_eV": 1.19, "below_conduction_band_eV": 0.96}, {"charges": "-1/-2", "above_valence_band_eV": 1.66, "below_conduction_band_eV": 0.49}, {"charges": "-2/-3", "above_valence_band_eV": 2.08, "below_conduction_band_eV": 0.07}], "formation_energy_with_fermi_level_at_valence_band_top_eV": {"+3": 2.6, "+2": 2.14, "+1": 2.24, "0": 2.78, "-1": 3.97, "-2": 5.63, "-3": 7.71}, "formation_energy_with_fermi_level_in_mid_gap_eV": 2.78, "growth_for_these_energies": {"favours_the_defect": "most", "chemical_potentials_from_elements_at_0_K_eV": {"Pt": -1.24, "In": -0.51}, "in_equilibrium_with": ["the phases into which the crystal would decompose, in its place", "solid InAs from the Materials Project", "solid PtAs₂ from the Materials Project", "solid AlAs from the Materials Project", "solid PtAl from the Materials Project"]}, "unpaired_electrons": {"+2": 1, "+1": null, "0": null, "-1": null, "-2": 1, "-3": 0}}, "bader_charges": {"method": "Bader's partition of r²SCAN's density in our DFT code, on VASP's structures and spins, in units of e. They are usually much smaller than formal charges.", "by_the_cell's_charge": {"+2": {"guest": -0.28, "atom_that_it_replaces": 0.83, "nearest_neighbours": [{"element": "As", "count": 4, "mean_charge": -1.22, "in_the_perfect_crystal": -1.78}]}, "+1": {"guest": -0.31, "atom_that_it_replaces": 0.83, "nearest_neighbours": [{"element": "As", "count": 4, "mean_charge": -1.33, "in_the_perfect_crystal": -1.78}]}, "0": {"guest": -0.28, "atom_that_it_replaces": 0.83, "nearest_neighbours": [{"element": "As", "count": 4, "mean_charge": -1.48, "in_the_perfect_crystal": -1.78}]}, "−1": {"guest": -0.35, "atom_that_it_replaces": 0.83, "nearest_neighbours": [{"element": "As", "count": 4, "mean_charge": -1.59, "in_the_perfect_crystal": -1.78}]}, "−2": {"guest": -0.46, "atom_that_it_replaces": 0.83, "nearest_neighbours": [{"element": "As", "count": 4, "mean_charge": -1.69, "in_the_perfect_crystal": -1.78}]}, "−3": {"guest": -0.93, "atom_that_it_replaces": 0.83, "nearest_neighbours": [{"element": "Al", "count": 1, "mean_charge": 2.06, "in_the_perfect_crystal": 2.09}, {"element": "As", "count": 4, "mean_charge": -1.75, "in_the_perfect_crystal": -1.78}]}}}, "second_code": {"method": "Our DFT code repeated the stable states in r²SCAN as single points on VASP's structures and spins, with its own PAW files and its own energies of the elements. It then searched each for a lower electronic state, with the spin free and the atoms held. The structures, the band edges, any change in a larger supercell and any hydrogen-like estimate are taken from the first calculation, so those aren't checked.", "levels_above_valence_band": {"(+2/+1)": {"VASP_eV": 0.1, "dft_eV": 0.11, "difference_as_percent_of_the_gap": 0.3}, "(+1/0)": {"VASP_eV": 0.55, "dft_eV": 0.54, "difference_as_percent_of_the_gap": -0.1}, "(0/−1)": {"VASP_eV": 1.19, "dft_eV": 1.19, "difference_as_percent_of_the_gap": 0.0}, "(−1/−2)": {"VASP_eV": 1.66, "dft_eV": 1.66, "difference_as_percent_of_the_gap": 0.2}, "(−2/−3)": {"VASP_eV": 2.08, "dft_eV": 2.08, "difference_as_percent_of_the_gap": -0.3}}, "formation_energy_from_the_elements_in_mid_gap": {"VASP_eV": 2.05, "dft_eV": 2.06, "difference_as_percent": 0.1}, "search_by_charge": {"+2": "It found no state more than 0.05 eV lower.", "+1": "It found no state more than 0.05 eV lower.", "0": "It found no state more than 0.05 eV lower.", "−1": "It found no state more than 0.05 eV lower.", "−2": "It found no state more than 0.05 eV lower.", "−3": "It found no state more than 0.05 eV lower."}}, "g0w0": {"method": "Our DFT code ran G₀W₀ from r²SCAN, without spin–orbit coupling, on the host's own cell, with a k-mesh of 3×3×3, and on the defect's closed shells, with the supercell's 48 sites and one k-point. A closed shell's quasiparticle gives the level with the atoms held, and our own code corrects that for the cell's size, taking its charge as a point. VASP's energy of the relaxation that follows is added where an electron leaves, and subtracted where one arrives. A level that takes several electrons at once is the mean of its steps. These levels weren't converged in the cell's size or checked against measurements, and a d or f level can depend strongly on the functional from which G₀W₀ starts.", "host's_gap_eV": 2.34, "levels": {"(+2/+1)": {"r²SCAN's_level_as_percent_of_HSE06's_gap": 5, "doubt": "Our DFT code warned of this quasiparticle, or it mixes several of r²SCAN's orbitals.", "G₀W₀'s_level_above_its_valence_band_eV": 0.17, "as_percent_of_its_gap": 7, "steps": [{"from_charge": 1, "to_charge": 2, "G₀W₀'s_level_with_the_atoms_held_eV": -0.12, "r²SCAN's_relaxation_energy_eV": 0.14, "change_in_a_larger_supercell_eV": 0.15}]}, "(−2/−3)": {"r²SCAN's_level_as_percent_of_HSE06's_gap": 97, "G₀W₀'s_level_above_its_valence_band_eV": 2.19, "as_percent_of_its_gap": 94, "steps": [{"from_charge": -3, "to_charge": -2, "G₀W₀'s_level_with_the_atoms_held_eV": 1.84, "r²SCAN's_relaxation_energy_eV": 0.28, "change_in_a_larger_supercell_eV": 0.07}]}}}}, "HSE06": {"method": {"name": "HSE06 supercell at one k-point, with the atoms relaxed from where r²SCAN left them after a search in PBEsol, and corrected for its size, with r²SCAN's changes of energy in a larger supercell of 96 atoms", "program": "Our DFT code, after the semilocal runs in VASP 6.6.1, with our own scripts for the search, the relaxations and the size correction", "known_error": "As it's run here, against 33 measured levels of 4d and 5d metals on a site (21 in Si or Ge), this method was 0.12 eV off on average, or 10% of the gap (32% at worst), and mostly too high, where guessing mid-gap is 26% off. Any that it didn't find in the gap (6) count as at its edge. That passed our mark. The tests of the method as it's run here weren't blind: the calculation, and our rules for which values count, were refined after results on those cases had been seen, though nothing was fitted to them."}, "values": {"host_band_gap_eV": 2.15, "stable_charges": [1, 0, -1, -2, -3], "transition_levels": [{"charges": "+1/0", "above_valence_band_eV": 0.49, "below_conduction_band_eV": 1.66}, {"charges": "0/-1", "above_valence_band_eV": 1.1, "below_conduction_band_eV": 1.05}, {"charges": "-1/-2", "above_valence_band_eV": 1.59, "below_conduction_band_eV": 0.56}, {"charges": "-2/-3", "above_valence_band_eV": 2.06, "below_conduction_band_eV": 0.09}], "capture_of_a_carrier": {"charge_before": -1, "captures": "hole", "zero_phonon_line_eV": 1.1, "relaxation_energy_eV": 0.26, "mean_phonon_energy_meV": 25, "huang_rhys_factor": 10.1, "classical_barrier_to_nonradiative_capture_eV": 0.69, "emission_peak_if_radiative_eV": 0.84, "emission_width_at_300_K_eV": 0.28}}}, "DD-RSH-CAM": {"method": {"name": "DD-RSH-CAM supercell at one k-point, with the atoms relaxed from where r²SCAN left them after a search in PBEsol, and corrected for its size, with r²SCAN's changes of energy in a larger supercell of 96 atoms", "program": "Our DFT code, after the semilocal runs in VASP 6.6.1, with our own scripts for the search, the relaxations and the size correction", "known_error": "As it's run here, against 31 measured levels of 4d and 5d metals on a site (21 in Si or Ge), this method was 0.17 eV off on average, or 13% of the gap (32% at worst), and mostly too high, where guessing mid-gap is 25% off. Any that it didn't find in the gap (6) count as at its edge. That passed our mark. It gave no value for 2 more. The tests of the method as it's run here weren't blind: the calculation, and our rules for which values count, were refined after results on those cases had been seen, though nothing was fitted to them."}, "values": {"host_band_gap_eV": 2.26, "stable_charges": [2, 1, 0, -1, -2, -3], "transition_levels": [{"charges": "+2/+1", "above_valence_band_eV": 0.0, "below_conduction_band_eV": 2.26}, {"charges": "+1/0", "above_valence_band_eV": 0.54, "below_conduction_band_eV": 1.72}, {"charges": "0/-1", "above_valence_band_eV": 1.15, "below_conduction_band_eV": 1.11}, {"charges": "-1/-2", "above_valence_band_eV": 1.66, "below_conduction_band_eV": 0.6}, {"charges": "-2/-3", "above_valence_band_eV": 2.2, "below_conduction_band_eV": 0.06}], "capture_of_a_carrier": {"charge_before": -1, "captures": "hole", "zero_phonon_line_eV": 1.15, "relaxation_energy_eV": 0.26, "mean_phonon_energy_meV": 25, "huang_rhys_factor": 10.5, "classical_barrier_to_nonradiative_capture_eV": 0.74, "emission_peak_if_radiative_eV": 0.88, "emission_width_at_300_K_eV": 0.29}}}}, "formation_energy_from_the_elements_in_mid_gap": {"about": "The guest comes from its element at 0 K, and any atom that it replaces returns to its own, so no compound limits their chemical potentials. The Fermi level is in the middle of HSE06's gap, and each method has its own lowest charge there. The elements have r²SCAN's structures and magnetic orders in each method, but for weak moments and moves worth under 0.05 eV, and any change that r²SCAN found in a larger supercell is added in each. Unless it's noted otherwise, the r²SCAN and rev-vdW-DF2 values are VASP's, shifted by our DFT code's difference from it on single points in r²SCAN. The HSE06 value comes from the same code and supercells as its levels, with no dispersion forces. The rev-vdW-DF2 value comes from single points in VASP on r²SCAN's structures and spins, at each charge within 0.5 eV of the lowest in r²SCAN. HSE06's and rev-vdW-DF2's formation energies haven't been checked against measurements. HSE06's value rests on elemental Pt, and a hybrid is poorly suited to a metal with partly filled d bands.", "r²SCAN": {"program": "VASP, shifted towards our DFT code", "charge": 0, "energy_eV": 2.06}, "HSE06": {"program": "our DFT code", "charge": 0, "energy_eV": 1.86, "by_charge_with_fermi_level_at_valence_band_top_eV": {"+1": 1.37, "0": 1.86, "−1": 2.96, "−2": 4.55, "−3": 6.61}}, "rev-vdW-DF2": {"program": "VASP, shifted towards our DFT code", "charge": 0, "energy_eV": 1.84}, "agreement": {"on_the_sign": "they agree", "spread_eV": 0.22, "spread_as_percent_of_the_mean_size": 11}}, "explaining_quantities": {"about": "These are for the first supercell, and the charges that came out stable, except those whose energy is only an estimate. Each functional relaxes from the last one's structure, and stops once it's predicted to gain under 8 meV more (16 in r²SCAN, after its first step), so distances may be a few hundredths of an Å off its own minimum, or still the last one's. One k-point can split bonds that should be equal, by as much as 6% for a soft centre in a narrow gap, and so a splitting of that size doesn't show a real distortion. A guest's move off its site may be false too. Orbitals are Kohn–Sham ones at the supercell's one k-point, which misses the band edges, and count from that functional's own valence-band top with no correction for the cell's charge, so they aren't transition levels. The nearest atoms needn't all be bonded.", "host_band_edges_on_r²SCAN's_structure_with_the_mean_potentials_aligned": {"r²SCAN": {"valence_band_top_eV": 0.0, "conduction_band_bottom_eV": 1.87}, "HSE06": {"valence_band_top_eV": -0.21, "conduction_band_bottom_eV": 1.94}}, "host_static_permittivity_in_r²SCAN_principal_values": [11.2, 11.2, 11.2], "r²SCAN": {"moments_and_shares": "within VASP's atomic spheres", "nearest_atoms_of_the_replaced_atom_Å": {"As": [2.61, 2.61, 2.61, 2.61]}, "by_charge": {"+2": {"nearest_atoms_Å": {"As": [2.45, 2.45, 2.45, 2.45]}, "guest_off_its_site_Å": 0.04, "largest_move_of_a_host_atom_Å": 0.2, "the_cell's_moment_μB": 1, "moment_on_the_guest_μB": 0.25, "highest_filled_orbital": {"eV": -0.17, "percent_on_the_guest": 32}, "lowest_empty_orbital": {"eV": 0.16, "percent_on_the_guest": 39}}, "+1": {"is_settled": false, "nearest_atoms_Å": {"As": [2.44, 2.44, 2.46, 2.46]}, "guest_off_its_site_Å": 0.13, "largest_move_of_a_host_atom_Å": 0.26, "the_cell's_moment_μB": 0, "highest_filled_orbital": {"eV": 0.04, "percent_on_the_guest": 39}, "lowest_empty_orbital": {"eV": 0.47, "percent_on_the_guest": 42}}, "0": {"is_settled": false, "nearest_atoms_Å": {"As": [2.48, 2.48, 2.48, 2.48]}, "guest_off_its_site_Å": 0.01, "largest_move_of_a_host_atom_Å": 0.14, "the_cell's_moment_μB": 3, "moment_on_the_guest_μB": 0.92, "highest_filled_orbital": {"eV": 0.25, "percent_on_the_guest": 40}, "lowest_empty_orbital": {"eV": 0.79, "percent_on_the_guest": 50}}, "-1": {"is_settled": false, "nearest_atoms_Å": {"As": [2.45, 2.45, 2.5, 2.5]}, "guest_off_its_site_Å": 0.18, "largest_move_of_a_host_atom_Å": 0.22, "the_cell's_moment_μB": 2, "moment_on_the_guest_μB": 0.69, "highest_filled_orbital": {"eV": 0.66, "percent_on_the_guest": 44}, "lowest_empty_orbital": {"eV": 1.22, "percent_on_the_guest": 54}}, "-2": {"nearest_atoms_Å": {"As": [2.46, 2.46, 2.46, 2.46]}, "guest_off_its_site_Å": 0.01, "largest_move_of_a_host_atom_Å": 0.18, "the_cell's_moment_μB": 1, "moment_on_the_guest_μB": 0.38, "highest_filled_orbital": {"eV": 1.1, "percent_on_the_guest": 56}, "lowest_empty_orbital": {"eV": 1.55, "percent_on_the_guest": 56}}, "-3": {"nearest_atoms_Å": {"As": [2.47, 2.48, 2.5, 2.71], "Al": [2.48]}, "guest_off_its_site_Å": 0.55, "largest_move_of_a_host_atom_Å": 1.18, "the_cell's_moment_μB": 0, "highest_filled_orbital": {"eV": 1.03, "percent_on_the_guest": 55}, "lowest_empty_orbital": {"eV": 2.28, "percent_on_the_guest": 10}}}}, "HSE06": {"moments_and_shares": "Hirshfeld's and Voronoi's, in our DFT code", "nearest_atoms_of_the_replaced_atom_Å": {"As": [2.6, 2.6, 2.6, 2.6]}, "by_charge": {"+1": {"nearest_atoms_Å": {"As": [2.43, 2.43, 2.45, 2.45]}, "guest_off_its_site_Å": 0.14, "largest_move_of_a_host_atom_Å": 0.28, "the_cell's_moment_μB": 0, "highest_filled_orbital": {"eV": -0.12, "percent_on_the_guest": 19}, "lowest_empty_orbital": {"eV": 0.83, "percent_on_the_guest": 27}}, "0": {"nearest_atoms_Å": {"As": [2.47, 2.47, 2.47, 2.47]}, "guest_off_its_site_Å": 0.01, "largest_move_of_a_host_atom_Å": 0.14, "the_cell's_moment_μB": 3, "moment_on_the_guest_μB": 1.05, "highest_filled_orbital": {"eV": 0.14, "percent_on_the_guest": 23}, "lowest_empty_orbital": {"eV": 1.15, "percent_on_the_guest": 32}}, "-1": {"nearest_atoms_Å": {"As": [2.44, 2.45, 2.48, 2.49]}, "guest_off_its_site_Å": 0.19, "largest_move_of_a_host_atom_Å": 0.23, "the_cell's_moment_μB": 2, "moment_on_the_guest_μB": 0.8, "highest_filled_orbital": {"eV": 0.57, "percent_on_the_guest": 26}, "lowest_empty_orbital": {"eV": 1.62, "percent_on_the_guest": 36}}, "-2": {"nearest_atoms_Å": {"As": [2.45, 2.45, 2.46, 2.46]}, "guest_off_its_site_Å": 0.01, "largest_move_of_a_host_atom_Å": 0.18, "the_cell's_moment_μB": 1, "moment_on_the_guest_μB": 0.44, "highest_filled_orbital": {"eV": 0.98, "percent_on_the_guest": 29}, "lowest_empty_orbital": {"eV": 1.99, "percent_on_the_guest": 37}}, "-3": {"nearest_atoms_Å": {"Al": [2.46], "As": [2.46, 2.47, 2.48, 2.69]}, "guest_off_its_site_Å": 0.55, "largest_move_of_a_host_atom_Å": 1.21, "the_cell's_moment_μB": 0, "highest_filled_orbital": {"eV": 0.9, "percent_on_the_guest": 32}, "lowest_empty_orbital": {"eV": 2.57, "percent_on_the_guest": 3}}}}, "DD-RSH-CAM": {"moments_and_shares": "Hirshfeld's and Voronoi's, in our DFT code", "nearest_atoms_of_the_replaced_atom_Å": {"As": [2.61, 2.61, 2.61, 2.61]}, "by_charge": {"+2": {"nearest_atoms_Å": {"As": [2.43, 2.43, 2.43, 2.44]}, "guest_off_its_site_Å": 0.06, "largest_move_of_a_host_atom_Å": 0.22, "the_cell's_moment_μB": 1, "moment_on_the_guest_μB": 0.27, "highest_filled_orbital": {"eV": -0.3, "percent_on_the_guest": 15}, "lowest_empty_orbital": {"eV": 0.57, "percent_on_the_guest": 23}}, "+1": {"nearest_atoms_Å": {"As": [2.42, 2.43, 2.44, 2.44]}, "guest_off_its_site_Å": 0.15, "largest_move_of_a_host_atom_Å": 0.3, "the_cell's_moment_μB": 0, "highest_filled_orbital": {"eV": -0.15, "percent_on_the_guest": 17}, "lowest_empty_orbital": {"eV": 0.98, "percent_on_the_guest": 25}}, "0": {"nearest_atoms_Å": {"As": [2.46, 2.46, 2.46, 2.46]}, "guest_off_its_site_Å": 0.01, "largest_move_of_a_host_atom_Å": 0.15, "the_cell's_moment_μB": 3, "moment_on_the_guest_μB": 1.05, "highest_filled_orbital": {"eV": 0.09, "percent_on_the_guest": 21}, "lowest_empty_orbital": {"eV": 1.3, "percent_on_the_guest": 30}}, "-1": {"nearest_atoms_Å": {"As": [2.44, 2.44, 2.48, 2.48]}, "guest_off_its_site_Å": 0.19, "largest_move_of_a_host_atom_Å": 0.25, "the_cell's_moment_μB": 2, "moment_on_the_guest_μB": 0.82, "highest_filled_orbital": {"eV": 0.52, "percent_on_the_guest": 24}, "lowest_empty_orbital": {"eV": 1.79, "percent_on_the_guest": 35}}, "-2": {"nearest_atoms_Å": {"As": [2.45, 2.45, 2.45, 2.45]}, "guest_off_its_site_Å": 0.01, "largest_move_of_a_host_atom_Å": 0.19, "the_cell's_moment_μB": 1, "moment_on_the_guest_μB": 0.46, "highest_filled_orbital": {"eV": 0.93, "percent_on_the_guest": 26}, "lowest_empty_orbital": {"eV": 2.17, "percent_on_the_guest": 36}}, "-3": {"nearest_atoms_Å": {"Al": [2.46], "As": [2.46, 2.47, 2.48, 2.69]}, "guest_off_its_site_Å": 0.56, "largest_move_of_a_host_atom_Å": 1.2, "the_cell's_moment_μB": 0, "highest_filled_orbital": {"eV": 0.86, "percent_on_the_guest": 29}, "lowest_empty_orbital": {"eV": 2.67, "percent_on_the_guest": 3}}}}}, "structure": {"host": {"relaxed_in": "r²SCAN", "relaxed_by": "our DFT code", "cell": {"a": 5.781}, "sites": [["In", "1a", 0, 0, 0], ["Al", "3c", 0, 0.5, 0.5], ["As", "4e", 0.2605, 0.2605, 0.2605]], "starting_structure": "an ordered model of a disordered alloy, made by putting other elements into a structure from the Materials Project or the Crystallography Open Database and relaxing it with the learned potential PET-OMat"}, "defect_in_r²SCAN": {"supercell_vectors_Å": [[-5.781, -5.781, 5.781], [-5.781, 5.781, 5.781], [-5.781, 0.0, -11.561]], "the_16_nearest_atoms_from_the_guest_by_charge_Å": {"+2": [["As", 1.44, 1.42, 1.37], ["As", -1.45, 1.43, -1.35], ["As", 1.51, -1.31, -1.42], ["As", -1.5, -1.31, 1.43], ["Al", -0.07, -2.78, -2.84], ["Al", 0.07, -2.78, 2.84], ["Al", -2.92, -2.81, -0.05], ["Al", 2.92, -2.82, 0.06], ["Al", 0.04, 2.9, -2.86], ["Al", -0.04, 2.9, 2.86], ["Al", -2.92, -0.02, -2.87], ["Al", 2.92, -0.02, 2.87], ["Al", 2.91, 2.93, -0.08], ["Al", -2.91, 2.94, 0.09], ["Al", 2.94, 0.11, -2.92], ["Al", -2.93, 0.11, 2.93]], "+1, not settled": [["As", 1.59, -1.18, -1.42], ["As", -1.58, -1.17, 1.45], ["As", 1.46, 1.48, 1.32], ["As", -1.48, 1.49, -1.29], ["Al", -0.04, -2.63, -2.79], ["Al", 0.04, -2.64, 2.81], ["Al", -2.94, -2.7, 0.0], ["Al", 2.95, -2.71, 0.03], ["Al", 0.01, 2.94, -2.8], ["Al", -2.92, 0.09, -2.83], ["Al", -0.02, 2.94, 2.82], ["Al", 2.92, 0.08, 2.86], ["Al", 2.98, 0.19, -2.93], ["Al", 2.91, 3.01, -0.06], ["Al", -2.92, 3.01, 0.09], ["Al", -2.98, 0.19, 2.95]], "0, not settled": [["As", 1.43, 1.43, 1.43], ["As", -1.43, 1.43, -1.43], ["As", 1.43, -1.43, -1.43], ["As", -1.43, -1.43, 1.43], ["Al", 2.87, -2.87, 0.01], ["Al", 0.01, -2.87, 2.87], ["Al", -0.02, -2.87, -2.87], ["Al", 2.87, -0.01, 2.86], ["Al", -2.87, -2.87, -0.01], ["Al", -0.02, 2.87, 2.87], ["Al", -2.87, -0.01, -2.87], ["Al", -2.87, 2.87, 0.02], ["Al", 0.02, 2.87, -2.87], ["Al", 2.87, 2.87, -0.02], ["Al", -2.87, 0.01, 2.88], ["Al", 2.87, 0.01, -2.88]], "-1, not settled": [["As", 1.52, -1.21, -1.49], ["As", -1.52, -1.2, 1.5], ["As", -1.41, 1.55, -1.36], ["As", 1.39, 1.55, 1.38], ["Al", 0.02, -2.65, -2.84], ["Al", -0.03, -2.65, 2.86], ["Al", 2.87, -2.66, -0.02], ["Al", -2.88, -2.66, 0.04], ["Al", -2.86, 0.19, -2.83], ["Al", 2.85, 0.19, 2.85], ["Al", -0.01, 3.0, -2.82], ["Al", 2.91, 0.18, -2.91], ["Al", 0.0, 3.0, 2.84], ["Al", -2.92, 0.18, 2.93], ["Al", 2.84, 3.01, 0.01], ["Al", -2.85, 3.02, 0.02]], "-2": [["As", 1.45, -1.36, -1.46], ["As", -1.46, 1.34, -1.46], ["As", 1.44, 1.35, 1.47], ["As", -1.45, -1.35, 1.46], ["Al", 2.82, 2.79, 0.04], ["Al", -0.03, 2.8, -2.84], ["Al", -2.84, 2.79, -0.03], ["Al", 0.02, 2.8, 2.85], ["Al", 2.83, -2.81, -0.04], ["Al", -2.85, -2.81, 0.05], ["Al", 0.04, -2.82, -2.85], ["Al", -0.05, -2.82, 2.85], ["Al", 2.88, 0.02, 2.91], ["Al", 2.9, -0.04, -2.89], ["Al", -2.89, 0.02, -2.9], ["Al", -2.91, -0.04, 2.9]], "-3": [["As", 1.12, 1.09, 1.91], ["Al", 1.73, 1.74, -0.31], ["As", -1.77, 1.06, -1.38], ["As", 1.09, -1.81, -1.34], ["As", -1.61, -1.65, 1.41], ["Al", -0.44, 2.51, -2.83], ["Al", 2.53, -0.49, -2.81], ["Al", -0.41, 2.49, 3.09], ["Al", -3.19, 2.43, 0.05], ["Al", 2.51, -0.42, 3.11], ["Al", 2.45, -3.25, 0.09], ["Al", -3.2, -0.35, -2.74], ["As", 3.85, 1.1, -1.45], ["Al", -0.3, -3.26, -2.74], ["As", 1.12, 3.85, -1.49], ["Al", -3.14, -0.45, 2.93]]}}}, "notes": {"on all the methods": ["Charges from +3 to −3 were calculated, in a supercell of 48 atoms whose images lie 10.0 Å apart. There, at one mean-value k-point, away from Γ, VASP relaxed 83 defect structures with PBEsol, and then, with r²SCAN, the best at each charge that the defect held. A relaxation stops, often at its first step in the second functional, once it is predicted to gain under 4 meV more in the first or 8 meV in the second (16 after its first step), and that gain is counted. One that runs out of steps may have up to 50 meV left. The size correction (after Kumagai and Oba) uses a static permittivity of 11.2. Of the structures in PBEsol, 48 began from random distortions, at charges of +2, +1, 0, −1, −2 and −3. Where PBEsol left other forms near the best there, the lowest few were relaxed in r²SCAN too. Last, two in PBEsol began from the best structure of a nearby charge. That stage, with its finds carried to nearby charges, lowered the first supercell's own state by 0.27 eV at −3. Since the first supercell's size can decide between close structures, one more of them, at a charge of 0, was relaxed in r²SCAN in a larger one too. For the charge 0 such a structure lies 0.16 eV (7% of HSE06's gap) below the earlier choice there, and 0.12 eV above it in the first supercell. It takes that one's place in both cells, in another spin that lowers it further in the first. A structure that was replaced didn't go on to the hybrids, in which it could be the lower.", "Only the nearest neighbours are listed, so longer bonds may be left out.", "Every value leaves out spin–orbit coupling, which in r²SCAN narrows the host's gap by 0.10 eV (5%). It is strong in the 5d shell of Pt, so any level or spin that involves that shell is less sure.", "The host was relaxed with its symmetry kept. On a coarser k-mesh that both codes took, VASP's gap with the supercell's PAW files differs from our DFT code's in HSE06 by +0.001 eV (+0.0%), and in DD-RSH-CAM by +0.015 eV (+0.7%).", "DD-RSH-CAM's share of exact exchange comes from the electronic permittivity in r²SCAN, and wasn't made self-consistent.", "The search can still miss a lower structure. In 91 settled defects of a random sample, twelve further random starting structures at each charge that they held lowered the least energy at some Fermi level by over 0.1 eV in 11, in r²SCAN's first supercell. The median of those falls was 0.4 eV (17% of the gap), and the largest 1.9 eV. Counting unstable charges too, 27 of 424 states fell by over 0.1 eV. This record's values include no such further random structures.", "At a charge of −3, the stage with random starts replaced the search's earlier state, for a gain of under 0.5 eV. That earlier state didn't go on to any larger supercell or hybrid, where it could be the lower. ", "To scale any error here, 0.1 eV is 4.6% of this crystal's gap in HSE06. The tests and other runs of ours that the methods' notes cite mostly used earlier builds of the programs."], "on r²SCAN": ["Aligned by the mean electrostatic potential, HSE06's valence-band top lies 0.21 eV below r²SCAN's, and its conduction-band bottom 0.07 eV above r²SCAN's, whose gap is 1.87 eV with the supercell's settings. Unless it is said below, a deep level stays put while those edges move, so its depth changes by that edge's shift.", "With r²SCAN, VASP also relaxed the states that are stable or nearly so in a larger supercell, of 96 atoms whose images lie 14.2 Å apart, and corrected them likewise. That changed their energies by −0.30 eV at +2, −0.15 eV at +1, −0.09 eV at 0, +0.05 eV at −1, −0.04 eV at −2, −0.03 eV at −2 with the hole trapped and +0.03 eV at −3. The results include those changes, while the structures and the relaxation that follows a capture are the first cell's. Any other charge takes the change of the nearest one that was repeated without a trapped carrier, or of that one's earlier structure where the larger cell chose another. Counting from the valence-band top, and with the structures that the larger cell chose, the first cell alone gave (+1/0) at 0.49 eV; (0/−1) at 1.05 eV; (−1/−2) at 1.74 eV; (−2/−3) at 2.02 eV. A still larger cell might move (+2/+1) and (0/−1) by up to as much again, either way.", "At a charge of +1, it has 4 As at 2.45 Å, where In had 4 As at 2.61 Å. At a charge of 0, with three unpaired electrons and 50% of the atoms' spin on one Pt, it has 4 As at 2.48 Å, where In had 4 As at 2.61 Å. At a charge of +2, with one unpaired electron and 42% of the atoms' spin on one Pt, it has 4 As at 2.45 Å, where In had 4 As at 2.61 Å. At a charge of −1, with two unpaired electrons and 56% of the atoms' spin on one Pt, it has 4 As at 2.45 to 2.50 Å, where In had 4 As at 2.61 Å. At a charge of −2, with one unpaired electron and 60% of the atoms' spin on one Pt, it has 4 As at 2.46 Å, where In had 4 As at 2.61 Å.", "These energies put the crystal 11 meV per atom above its competing phases of other formulas, which is within the functional's error, so it is taken as level with them, which narrows the chemical potentials' range or fixes them.", "The atoms then move, by 3.3 amu^½ Å in mass-weighted distance, and give 0.21 eV to phonons, so the emission peaks at 0.98 eV. Of that relaxation, 0.04 eV is the correction for the cell's size, mostly for the ions' polarisation beyond it. The motion and its forces are only those within the cell. By the forces that set off that motion, the phonons' mean energy is 25 meV, and so the Huang–Rhys factor is 8.4. That makes the band 0.17 eV wide at half its height in the cold, and 0.25 eV at 300 K. The two states' parabolas cross 1.1 eV up, which is the classical barrier to capture without light. Any error in HSE06's gap passes into these energies. Stiff modes rule the phonons' mean energy, so the Huang–Rhys factor is a lower bound. This isn't the light of a transition within Pt's own d or f shells, which wasn't calculated. In our tests of an earlier version of this method in GaN, emission peaks were 0.15 to 0.9 eV too low, or 4 to 26% of its gap.", "Where Pt has a partly filled d or f shell, its levels are less sure, since r²SCAN misplaces such a shell. The spin isn't settled, since in the first supercell, with two unpaired electrons the charge of +1 lies only about 0.06 eV higher than with none; and with one unpaired electron the charge of 0 lies only about 0.10 eV higher than with three; and with no unpaired electrons the charge of −1 lies only about 0.02 eV higher than with two. That near the valence-band top, and at so high a charge, (+2/+1) may not lie in the gap at all, given the error of the correction for the cell's size. That near the conduction-band bottom, and at so high a charge, (−2/−3) may not lie in the gap at all, given the error of the correction for the cell's size.", "At a charge of +3, where it isn't stable, the last carriers may be the band's own, which only so small a cell holds near the defect. The level (+2/+1) lies inside r²SCAN's own valence band, and would leave the gap if it moved with that edge to HSE06's. The level (−2/−3) lies inside r²SCAN's own conduction band, and would leave the gap if it moved with that edge to HSE06's. Its structure at a charge of −3 isn't described here, and may differ by bonds that are broken or made.", "The chemical potentials rest on energies at 0 K in r²SCAN, by our DFT code, of the elements, the host and any competing phases, each relaxed within its symmetry and searched for lower magnetic states in small cells. Those phases were picked from lists of known and predicted crystals by earlier calculations and learned potentials' estimates, so one may have been missed. Unmeasured cells that seem to be only the host with a little of the guest weren't counted."], "on HSE06": ["Our DFT code then relaxed the perfect cell and eleven of the defect's structures in HSE06, on the same lattice. The perfect cell's atoms moved by up to 0.01 Å, which gained 0.00 eV, and the defect's structures were given the same moves beforehand. The valence-band top and the gap of 2.15 eV are HSE06's by our DFT code for the crystal's own cell, whose atoms were relaxed likewise, but on a k-mesh and with its symmetry kept. That hardly changed the gap.", "At each structure's end our DFT code searched for a lower electronic state, with the net spin free. The atoms were held in that search, so it can miss a state that is lower only once they have moved. For the states that count it found none more than 0.03 eV lower.", "With r²SCAN, VASP also relaxed the states that are stable or nearly so in a larger supercell, of 96 atoms whose images lie 14.2 Å apart, and corrected them likewise. That changed their energies by −0.30 eV at +2, −0.15 eV at +1, −0.09 eV at 0, +0.05 eV at −1, −0.04 eV at −2 and +0.03 eV at −3. HSE06 wasn't run in that cell, and its energies at those charges are given the same changes. A still larger cell might move a level by up to as much again, either way. Any other charge takes the change of the nearest one that was repeated without a trapped carrier, or of that one's earlier structure where the larger cell chose another. Where its own hole is spread and not trapped, that state takes the change of the one without it.", "As the Fermi level rises through the gap, the defect's charge goes from +1 to 0, then −1, then −2, then −3. (+1/0) lies 0.49 eV above the valence-band top and 1.66 eV below the conduction-band bottom. (0/−1) lies 1.10 eV above the valence-band top and 1.05 eV below the conduction-band bottom. (−1/−2) lies 1.59 eV above the valence-band top and 0.56 eV below the conduction-band bottom. (−2/−3) lies 2.06 eV above the valence-band top and 0.09 eV below the conduction-band bottom.", "At a charge of +1, it has 4 As at 2.44 Å, where In had 4 As at 2.60 Å. At a charge of 0, with three unpaired electrons and 35% of the atoms' spin on one Pt, it has 4 As at 2.47 Å, where In had 4 As at 2.60 Å. At a charge of −1, with two unpaired electrons and 40% of the atoms' spin on one Pt, it has 4 As at 2.44 to 2.49 Å, where In had 4 As at 2.60 Å. At a charge of −2, with one unpaired electron and 44% of the atoms' spin on one Pt, it has 4 As at 2.46 Å, where In had 4 As at 2.60 Å. At a charge of −3, it has 1 Al at 2.46 Å and 4 As at 2.46 to 2.69 Å, where In had 4 As at 2.60 Å, and lies 0.5 Å off the site, and one Al atom has moved 1.2 Å towards the defect's site.", "The defect's own relaxation in HSE06 gained 0.01 eV at +3, 0.01 eV at +2, 0.01 eV at +1, 0.00 eV at 0, 0.01 eV at −1, 0.01 eV at −2 and 0.02 eV at −3.", "At a charge of −1 the defect can capture a hole from the valence-band top, which frees 1.10 eV. The atoms then move, by 3.6 amu^½ Å in mass-weighted distance, and give 0.26 eV to phonons, so the emission peaks at 0.84 eV. Of that relaxation, 0.04 eV is the correction for the cell's size, mostly for the ions' polarisation beyond it. The motion and its forces are only those within the cell. By the forces that set off that motion, the phonons' mean energy is 25 meV, and so the Huang–Rhys factor is 10. That makes the band 0.19 eV wide at half its height in the cold, and 0.28 eV at 300 K. The two states' parabolas cross 0.69 eV up, which is the classical barrier to capture without light. Any error in HSE06's gap passes into these energies. Stiff modes rule the phonons' mean energy, so the Huang–Rhys factor is a lower bound. This isn't the light of a transition within Pt's own d or f shells, which wasn't calculated. This hybrid's light, as it's calculated here, wasn't checked against measurement.", "Where Pt has a partly filled d or f shell, its levels are less sure, since its starting structures and spins come from semilocal functionals, and a hybrid too can misplace such a shell. That near the conduction-band bottom, and at so high a charge, (−2/−3) may not lie in the gap at all, given the error of the correction for the cell's size."], "on DD-RSH-CAM": ["Our DFT code then relaxed the perfect cell and eleven of the defect's structures in DD-RSH-CAM, on the same lattice. The perfect cell's atoms hardly moved. The valence-band top and the gap of 2.26 eV are DD-RSH-CAM's by our DFT code for the crystal's own cell, whose atoms were relaxed likewise, but on a k-mesh and with its symmetry kept. That hardly changed the gap. DD-RSH-CAM's share of exact exchange falls from 100% at short range to 11% at long range, which is the inverse of the crystal's electronic permittivity, and is half way between at 0.4 Å.", "At each structure's end our DFT code searched for a lower electronic state, with the net spin free. The atoms were held in that search, so it can miss a state that is lower only once they have moved. For the states that count it found none more than 0.03 eV lower.", "With r²SCAN, VASP also relaxed the states that are stable or nearly so in a larger supercell, of 96 atoms whose images lie 14.2 Å apart, and corrected them likewise. That changed their energies by −0.30 eV at +2, −0.15 eV at +1, −0.09 eV at 0, +0.05 eV at −1, −0.04 eV at −2 and +0.03 eV at −3. DD-RSH-CAM wasn't run in that cell, and its energies at those charges are given the same changes. A still larger cell might move a level by up to as much again, either way. Any other charge takes the change of the nearest one that was repeated without a trapped carrier, or of that one's earlier structure where the larger cell chose another. Where its own hole is spread and not trapped, that state takes the change of the one without it.", "That puts (+2/+1) 2.05 eV, (+1/0) 1.61 eV, (0/−1) 0.96 eV, (−1/−2) 0.49 eV and (−2/−3) 0.07 eV below HSE06's conduction-band bottom.", "At a charge of +1, it has 4 As at 2.43 Å, where In had 4 As at 2.61 Å. At a charge of +2, with one unpaired electron and 57% of the atoms' spin on one Pt and two As, it has 4 As at 2.43 Å, where In had 4 As at 2.61 Å. At a charge of 0, with three unpaired electrons and 35% of the atoms' spin on one Pt, it has 4 As at 2.46 Å, where In had 4 As at 2.61 Å. At a charge of −1, with two unpaired electrons and 41% of the atoms' spin on one Pt, it has 4 As at 2.44 to 2.48 Å, where In had 4 As at 2.61 Å. At a charge of −2, with one unpaired electron and 46% of the atoms' spin on one Pt, it has 4 As at 2.45 Å, where In had 4 As at 2.61 Å.", "The defect's own relaxation in DD-RSH-CAM gained 0.01 eV at +3, 0.01 eV at +2, 0.01 eV at +1, 0.00 eV at 0, 0.01 eV at −1, 0.00 eV at −2 and 0.02 eV at −3.", "The atoms then move, by 3.7 amu^½ Å in mass-weighted distance, and give 0.26 eV to phonons, so the emission peaks at 0.88 eV. Of that relaxation, 0.04 eV is the correction for the cell's size, mostly for the ions' polarisation beyond it. The motion and its forces are only those within the cell. By the forces that set off that motion, the phonons' mean energy is 25 meV, and so the Huang–Rhys factor is 10. That makes the band 0.19 eV wide at half its height in the cold, and 0.29 eV at 300 K. The two states' parabolas cross 0.74 eV up, which is the classical barrier to capture without light. Any error in DD-RSH-CAM's gap passes into these energies. Stiff modes rule the phonons' mean energy, so the Huang–Rhys factor is a lower bound. This isn't the light of a transition within Pt's own d or f shells, which wasn't calculated. This hybrid's light, as it's calculated here, wasn't checked against measurement.", "Where Pt has a partly filled d or f shell, its levels are less sure, since its starting structures and spins come from semilocal functionals, and a hybrid too can misplace such a shell. That near the valence-band top, and at so high a charge, (+2/+1) may not lie in the gap at all, given the error of the correction for the cell's size. That near the conduction-band bottom, and at so high a charge, (−2/−3) may not lie in the gap at all, given the error of the correction for the cell's size."]}, "run_times": ["HSE06 single point, with a search for lower states, in our DFT code, 2 runs (48 atoms): 122 to 257 s each on 8 vCPUs (AMD EPYC, Intel Xeon).", "HSE06 relaxation, with a search for lower states, in our DFT code, 12 runs (48 atoms): 112 to 1,009 s each on 8 vCPUs (AMD EPYC, Intel Xeon).", "HSE06 band edges of the host in our DFT code (8 atoms): 9 s on 16 vCPUs (AMD EPYC).", "HSE06 relaxation of the host's own cell in our DFT code (8 atoms): 13 s on 8 vCPUs (AMD EPYC).", "HSE06 band edges of the host in our DFT code (8 atoms): 14 s on 8 vCPUs (AMD EPYC).", "DD-RSH-CAM single point, with a search for lower states, in our DFT code, 2 runs (48 atoms): 136 to 580 s each on 8 vCPUs (AMD EPYC, Intel Xeon).", "DD-RSH-CAM relaxation, with a search for lower states, in our DFT code, 12 runs (48 atoms): 70 to 1,473 s each on 8 vCPUs (AMD EPYC, Intel Xeon).", "DD-RSH-CAM band edges of the host in our DFT code (8 atoms): 12 s on 16 vCPUs (AMD EPYC).", "DD-RSH-CAM relaxation of the host's own cell in our DFT code (8 atoms): 19 s on 8 vCPUs (AMD EPYC).", "DD-RSH-CAM band edges of the host in our DFT code (8 atoms): 50 s on 8 vCPUs (Intel Xeon).", "HSE06 single point of a reference in our DFT code, 2 runs (1 atoms): 9 to 15 s each on 8 vCPUs (AMD EPYC).", "r²SCAN single point, with a search for lower states, in our DFT code, 7 runs (48 atoms): 78 to 322 s each on 8 vCPUs (Intel Xeon).", "r²SCAN single point of a reference in our DFT code, 2 runs (1 atoms): 3 to 4 s each on 8 vCPUs (AMD EPYC).", "G₀W₀ of the host in our DFT code (8 atoms): 19 s on 16 vCPUs (Intel Xeon).", "G₀W₀ of a doped supercell in our DFT code, 2 runs (48 atoms): 62 to 130 s each on 16 vCPUs (AMD EPYC, Intel Xeon)."]}